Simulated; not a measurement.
{"formula": "Ba2NF", "space_group": "P-3m1", "property": "relaxed structure and formation energy", "method": {"name": "r²SCAN", "program": "dft", "known_error": "On compounds other than oxides and halides in our tests, it missed measured formation enthalpies by 0.06 eV per atom and volumes by 1.6% on average. Its competing phases and elements may have used any of our builds. Put on one zero, their energies agreed within 0.13 meV per atom in nine of ten, but about one magnetic run in fifty ended in another state."}, "notes": ["A learned potential took the relaxation's first steps, and DFT finished it. No distortion of lower symmetry was looked for, except any that an order of spins or orbitals brings, so the crystal may be unstable against one.", "The hull is built from a list of measured and predicted phases of these elements, in the same method. Most of those were relaxed by a learned potential and then loosely by DFT, which in a few left the potential's cell as it was.", "The formation energy is relative to bcc Ba, N₂ molecules and F₂ molecules.", "The gap in r²SCAN is typically 20 to 30% too narrow, by our tests."], "structure": {"cell": {"a": 3.87, "c": 6.851}, "sites": [["Ba", "2d", "1/3", "2/3", 0.2251], ["N", "1a", 0, 0, 0], ["F", "1b", 0, 0, 0.5]], "relaxed_in": "r²SCAN", "before_relaxation": {"source": "a calculated one from the Alexandria database", "space_group": "P-3m1", "cell": {"a": 3.934, "c": 6.96}, "sites": [["Ba", "2d", "1/3", "2/3", 0.2231], ["N", "1a", 0, 0, 0], ["F", "1b", 0, 0, 0.5]]}}, "values": {"formation_energy_eV_per_atom": -1.963, "energy_above_hull_meV_per_atom": 0, "cohesive_energy_eV_per_atom": 4.4, "band_gap_eV": 1.83, "gap_is_direct": false, "least_direct_gap_eV": 1.88, "density_g_per_cm3": 5.75, "volume_Å3_per_atom": 22.22, "magnetic_order": "none", "dimensions_of_bonding": 3, "is_polar": false, "nearest_neighbours_Å": {"Ba–N": 2.72, "Ba–F": 2.92}, "neighbours": {"Ba": "3 N at 2.72 Å and 3 F at 2.92 Å [BaN₃F₃ trigonal prism]", "N": "6 Ba at 2.72 Å", "F": "6 Ba at 2.92 Å"}, "shortest_distances_of_other_pairs_Å": {"Ba–Ba": 3.81}, "lowest_mixture_of_other_formulas": [{"formula": "Ba12N7", "space_group": "P2/m", "share_of_atoms": 0.559, "formation_energy_eV_per_atom": -0.624, "structure_is_from": "our own calculations"}, {"formula": "BaF2", "space_group": "Fm-3m", "share_of_atoms": 0.375, "formation_energy_eV_per_atom": -4.183, "structure_is_from": "the Materials Project"}, {"formula": "BaN2", "space_group": "C2/c", "share_of_atoms": 0.066, "formation_energy_eV_per_atom": -0.68, "structure_is_from": "the Materials Project"}], "energy_above_that_mixture_meV_per_atom": -1}, "notes_on_the_results": {"notes": ["Through its 3 N and 3 F, Ba shares edges with 12 Ba, and corners with 6 Ba (Ba–N/F–Ba 180°).", "Another structure of this formula, one from the Materials Project in space group R-3m, lies 2 meV per atom below the crystal, which counts as a tie, and its volume is about 4% larger.", "No moments survive from a start with parallel spins.", "The band gap is indirect, from K to M. The least direct gap lies at M."]}, "run_times": {"relaxation_and_ground_state": ["The learned potential PET-MAD, first guess at the structure, which DFT may not use (4 atoms): 13 s on 4 vCPUs (AMD EPYC).", "r²SCAN single point, 2 runs (4 atoms): 8 s (144 k-points, spin-polarised) and 8 s (450 k-points) on 4 vCPUs (AMD EPYC).", "r²SCAN relaxation (4 atoms, 144 k-points, 5 steps): 7 s on 4 vCPUs (AMD EPYC).", "r²SCAN single point with band energies, 2 runs (4 atoms, 144 k-points): 6 s (bands at 11 k-points) and 8 s (bands at 78 k-points) on 4 vCPUs (AMD EPYC).", "Together these used 3.3 vCPU-minutes."]}}